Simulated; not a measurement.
{"formula": "AgSn2GeTe4", "space_group": "P2/m", "property": "plasma frequency and Fermi velocity", "method": {"name": "r²SCAN+rVV10", "program": "The DFT code and BoltzTraP2 26.3.1", "known_error": "In our tests on 28 metals, its plasma frequencies missed the measured ones by 13% in the median and were mostly too high, most of all in the magnets Fe and FeSn, at 1.7 and 2.6 times the measured."}, "notes": ["BoltzTraP2 interpolated the bands from 708 irreducible k-points. The sums over the Fermi surface are at 300 K, without spin–orbit coupling. The plasma frequency is Drude's, unscreened. All electrons are taken to have one mean free path λ, which isn't calculated. Correlations that make electrons heavier are left out."], "values": {"plasma_frequency_eV": 3.4, "rms_fermi_velocity_1e5_m_per_s": 6.99, "resistivity_times_mean_free_path_1e-16_ohm_m2": 31.4, "lowest_plasma_frequency_eV": 3.1, "highest_plasma_frequency_eV": 3.88, "resistivity_times_mean_free_path_along_best_axis_1e-16_ohm_m2": 25.1, "resistivity_times_mean_free_path_along_worst_axis_1e-16_ohm_m2": 36.3}, "structure": {"cell": {"a": 7.43, "b": 4.283, "c": 7.46, "beta": 109.65}, "sites": [["Ag", "1a", 0, 0, 0], ["Sn", "1e", 0.5, 0.5, 0], ["Sn", "1g", 0.5, 0, 0.5], ["Ge", "1f", 0, 0.5, 0.5], ["Te", "2m", 0.2355, 0, 0.743], ["Te", "2n", 0.2355, 0.5, 0.2462]], "relaxed_in": "r²SCAN+rVV10", "starting_structure": "a calculated one from the Alexandria database"}, "ground_state": {"method": "r²SCAN+rVV10", "program": "dft", "energy_above_hull_meV_per_atom": 20, "magnetic_order": "none"}, "notes_on_the_results": {"notes": ["The plasma frequency is 3.88 eV at 3° from [10−1], 3.18 along b and 3.10 at 3° from [101], with a root mean square of 3.40. On their own k-mesh, these sums have 0.25 states per eV and atom at the Fermi level.", "The resistivity times λ is 25.1 × 10⁻¹⁶ Ω m² at 3° from [10−1], 35.5 along b and 36.3 at 3° from [101], with a harmonic mean of 31.4."]}, "run_times": {"this_property": ["r²SCAN+rVV10 single point with band energies, 5 runs (8 atoms, 224 k-points): from 11 s (bands at 100 k-points) to 20 s (bands at 708 k-points) on 16 vCPUs (AMD EPYC), summing to 82 s.", "BoltzTraP2, band interpolation and Boltzmann transport, 3 runs (8 atoms, 2 bands): from 3 s (100 irreducible k-points) to 4 s (708 irreducible k-points) on 4 vCPUs (Intel Xeon), summing to 10 s.", "Together these used 23 vCPU-minutes."]}}